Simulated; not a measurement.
{"formula": "Ca2(CN2)I2", "space_group": "C2/m", "property": "relaxed structure and formation energy", "method": {"name": "r²SCAN+rVV10", "program": "dft", "known_error": "On layered crystals in our tests, it missed measured formation enthalpies by 0.08 eV per atom and volumes by 1.9% on average. Its competing phases and elements may have used any of our builds. Put on one zero, their energies agreed within 0.13 meV per atom in nine of ten, but about one magnetic run in fifty ended in another state."}, "notes": ["A learned potential took the relaxation's first steps, and DFT finished it. No distortion of lower symmetry was looked for, except any that an order of spins or orbitals brings, so the crystal may be unstable against one.", "The values with spin–orbit coupling rest on a further run, with no atom moved. All the others leave it out.", "The hull is built from a list of measured and predicted phases of these elements, in the same method. Most of those were relaxed by a learned potential and then loosely by DFT, which in a few left the potential's cell as it was.", "Our list of phases has no other structure of this formula, so none was compared.", "The gap in r²SCAN+rVV10 is typically 20 to 30% too narrow, by our tests.", "With spin–orbit coupling a gap in r²SCAN+rVV10 is usually too narrow, so it needn't be nearer the real one than the gap without."], "values": {"formation_energy_eV_per_atom": -1.384, "energy_above_hull_meV_per_atom": 12, "cohesive_energy_eV_per_atom": 4.9, "band_gap_eV": 4.29, "gap_is_direct": false, "least_direct_gap_eV": 4.34, "density_g_per_cm3": 3.5, "volume_Å3_per_atom": 25.33, "magnetic_order": "none", "formation_energy_with_spin_orbit_eV_per_atom": -1.376, "band_gap_with_spin_orbit_eV": 4.16, "least_direct_gap_with_spin_orbit_eV": 4.18, "dimensions_of_bonding": 2, "is_polar": false, "nearest_neighbours_Å": {"C–N": 1.23, "Ca–N": 2.43, "Ca–I": 3.15}, "neighbours": {"Ca": "3 N (1 at 2.43 and 2 at 2.46 Å) and 3 I (2 at 3.15 and 1 at 3.17 Å)", "C": "2 N at 1.23 Å (180° apart)", "N": "1 C at 1.23 Å and 3 Ca (1 at 2.43 and 2 at 2.46 Å)", "I": "3 Ca (2 at 3.15 and 1 at 3.17 Å)"}, "shortest_distances_of_other_pairs_Å": {"Ca–C": 3.11, "Ca–Ca": 3.75}, "lowest_mixture_of_other_formulas": [{"formula": "CaCN2", "space_group": "R-3m", "share_of_atoms": 0.571, "formation_energy_eV_per_atom": -1.057, "structure_is_from": "the Materials Project"}, {"formula": "CaI2", "space_group": "P-3m1", "share_of_atoms": 0.429, "formation_energy_eV_per_atom": -1.849, "structure_is_from": "the Materials Project"}], "energy_above_that_mixture_meV_per_atom": 12}, "structure": {"cell": {"a": 9.264, "b": 4.097, "c": 9.392, "beta": 95.88}, "sites": [["Ca", "4i", 0.3102, 0, 0.1622], ["C", "2a", 0, 0, 0], ["N", "4i", 0.1226, 0, 0.9613], ["I", "4i", 0.373, 0, 0.675]], "relaxed_in": "r²SCAN+rVV10", "before_relaxation": {"source": "a calculated one, made by putting other elements into a structure from the Materials Project or the Crystallography Open Database and relaxing it with the learned potential PET-OMat", "space_group": "C2/m", "cell": {"a": 9.279, "b": 4.125, "c": 10.134, "beta": 95.35}, "sites": [["Ca", "4i", 0.3075, 0, 0.1537], ["C", "2a", 0, 0, 0], ["N", "4i", 0.1234, 0, 0.9633], ["I", "4i", 0.3755, 0, 0.6903]]}}, "notes_on_the_results": {"notes": ["Through its 3 N and 3 I, Ca shares edges with 4 Ca, and corners with 4 Ca (Ca–I–Ca 106°). That count leaves out C.", "The strongest bonds, judged by their lengths, form layers, and the shortest contact between those is I–I at 4.23 Å.", "The formation energy is relative to fcc Ca, graphite, N₂ molecules and solid I₂.", "No moments survive from a start with parallel spins.", "The band gap is indirect, from a point near k = (0.59, 0, −0.23) to a point near k = (0.01, 0, −0.11). The least direct gap lies at a point near k = (0.02, 0, −0.11). Here k is in the reciprocal axes of the conventional cell."]}, "run_times": {"relaxation_and_ground_state": ["r²SCAN+rVV10 single point, 2 runs (7 atoms): 5 s (50 k-points) and 13 s (48 k-points, spin-polarised) on 4 vCPUs (Intel Xeon).", "r²SCAN+rVV10 relaxation (7 atoms, 48 k-points, 7 steps): 17 s on 4 vCPUs (Intel Xeon).", "r²SCAN+rVV10 relaxation (7 atoms, 243 k-points, 4 steps): 13 s on 16 vCPUs (Intel Xeon).", "r²SCAN+rVV10 single point with band energies, 3 runs (7 atoms, 48 k-points): from 6 s (bands at 16 k-points) to 13 s (bands at 33 k-points) on 4 vCPUs (Intel Xeon), summing to 32 s.", "r²SCAN+rVV10+SOC single point with band energies, 2 runs (7 atoms, 50 k-points): 9 s (with a search for the band edges over many further k-points) and 10 s (bands at 12 k-points) on 16 vCPUs (Intel Xeon).", "Together these used 13 vCPU-minutes."]}}